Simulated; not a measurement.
{"material": "amorphous Si₄₂Mg₃₂Ta₂₆ oxide", "family": "silicate, aluminate and oxynitride glasses", "design": {"Al": 0, "Mg": 32, "Sr": 0, "La": 0, "Y": 0, "Sc": 0, "Ta": 26, "Ti": 0, "nitrogen": 0}, "nominal_atomic_percent": {"Si": 14.95, "Mg": 11.39, "Ta": 9.25, "O": 64.41}, "method": "A learned potential (a NEP fitted to r²SCAN) cooled 16 melts of about 399 atoms from 3722 K at 7 K/ps in LAMMPS. Anions were kept from pairing in the melts, and any percentage of N in the name is of the anions. The densities and neighbours are the potential's, at 300 K, over the 16 that stayed amorphous. The mean coordination counts the anions around a cation, which lie within 2.7 Å of Mg, 2.1 Å of Si and 2.6 Å of Ta. The neighbours are counted in the same way. The rest are means over small cells, which the potential quenched faster. r²SCAN in the DFT code relaxed the atoms without spin, in a cell whose volume the potential had set, and HSE06 was run on the result. A gap lies between a cell's highest filled and lowest empty levels at Γ, so tail and defect states count. The formation energy is from the elements' crystals and O₂ and N₂ molecules, with no correction. The quench is many orders of magnitude faster than any real melt's, and the glass has no hydrogen or pores, so a deposited film may be denser or lighter. This composition may crystallise or unmix when it is really melted.", "check_against_measurements": {"summary": "This method's density was compared with 56 measurements on bulk silicate, aluminate and oxynitride glasses, of which 23 were new after the potential's last refit. It was 4% low on average and 11% low at worst, in the only glass with Ta, and a change between two glasses was off by 3.7% (root mean square). Only one glass had Ti, and every one with nitrogen also had Mg, Sr, Sc, Y or La. The number density is the same quantity over the known mean mass, so it has the same errors. No deposited film was compared, and nor was any gap, formation energy or coordination number.", "properties": {"density": {"bar": "met", "least_change_taken_as_resolved": "8%"}, "number density": {"bar": "met", "least_change_taken_as_resolved": "8%"}}}, "density_g_per_cm3": {"mean": 4.132, "standard_error": 0.029}, "atoms_per_nm3": {"mean": 73.198, "standard_error": 0.452}, "mean_coordination": {"mean": 4.686, "standard_error": 0.02}, "formation_energy_ev_per_atom": {"mean": -2.928, "standard_error": 0.005}, "r2scan_gap_ev": {"mean": 3.971, "standard_error": 0.116}, "hse06_gap_ev": {"mean": 5.132, "standard_error": 0.121}, "each_glass_density_g_per_cm3": [4.022, 4.223, 4.06, 4.219, 4.26, 4.188, 4.199, 4.031, 4.162, 3.938, 4.12, 3.961, 4.378, 4.136, 4.12, 4.091], "neighbours": {"Mg": {"O": {"number": 4.904, "distance_angstrom": 2.096}}, "Si": {"O": {"number": 4.002, "distance_angstrom": 1.63}}, "Ta": {"O": {"number": 5.525, "distance_angstrom": 1.988}}}, "small_cells": {"asked": 6, "relaxed": 6, "with_hse06": 6, "whose_relaxation_ended_early": 0, "with_crystalline_order": 0}, "run_times": ["a learned potential's quench at 7 K/ps in LAMMPS, 4 melts to a run, 4 runs (396 to 400 atoms): 4,002 to 4,063 s each on 4 vCPUs (AMD EPYC).", "a learned potential's quench of 6 small cells in LAMMPS (82 atoms): 233 s on 4 vCPUs (AMD EPYC).", "r²SCAN relaxation, 6 runs (80 to 82 atoms): 35 to 216 s each on 16 vCPUs (AMD EPYC, Intel Xeon).", "r²SCAN single point, 6 runs (80 to 82 atoms): 6 to 12 s each on 16 vCPUs (AMD EPYC, Intel Xeon).", "HSE06 single point, 6 runs (80 to 82 atoms): 13 to 21 s each on 16 vCPUs (AMD EPYC)."]}